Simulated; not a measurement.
{"formula": "Ir2InB2", "space_group": "I4/mmm", "property": "relaxed structure and formation energy", "method": {"name": "r²SCAN", "program": "our DFT code", "known_error": "On alloys and other crystals with few anions or none in our tests, it missed measured formation enthalpies by 0.05 eV per atom and volumes by 1.5% on average. Its competing phases and elements may have used one too. Put on one zero, their energies agreed within 0.13 meV per atom in nine of ten, but about one magnetic run in fifty ended in another state."}, "notes": ["A learned potential took the relaxation's first steps, and DFT finished it. No distortion of lower symmetry was looked for, except any that an order of spins or orbitals brings, so the crystal may be unstable against one.", "The values with spin–orbit coupling rest on a further run, with no atom moved. All the others leave it out. In our tests on six compounds, our DFT code and VASP differed by 0.01 eV per atom on average in the coupling's effect on the formation energy.", "The hull is built from a list of measured and predicted phases of these elements, in the same method. Most of those were relaxed by a learned potential and then loosely by DFT, which in a few left the potential's cell as it was.", "In our tests the cohesive energies of 22 transition metals missed by 0.4 eV per atom on average, and a compound carries its elements' errors in proportion.", "The states at the Fermi level are averaged over about 0.1 eV.", "Our list of phases has no other structure of this formula, so none was compared."], "structure": {"cell": {"a": 2.945, "c": 14.547}, "sites": [["Ir", "4e", 0, 0, 0.3563], ["In", "2a", 0, 0, 0], ["B", "4d", 0, 0.5, 0.25]], "relaxed_in": "r²SCAN", "before_relaxation": {"source": "a calculated one, made by putting other elements into a structure from the Materials Project or the Crystallography Open Database and relaxing it with the learned potential PET-OMat", "space_group": "I4/mmm", "cell": {"a": 2.955, "c": 14.808}, "sites": [["Ir", "4e", 0, 0, 0.3554], ["In", "2a", 0, 0, 0], ["B", "4d", 0, 0.5, 0.25]]}}, "values": {"formation_energy_eV_per_atom": -0.238, "energy_above_hull_meV_per_atom": 13, "cohesive_energy_eV_per_atom": 6.04, "band_gap_eV": 0.0, "states_at_fermi_level_per_eV_per_atom": 0.34, "unenhanced_sommerfeld_coefficient_mJ_per_K2_per_mol_of_atoms": 0.81, "density_g_per_cm3": 13.71, "volume_Å3_per_atom": 12.62, "magnetic_order": "none", "formation_energy_with_spin_orbit_eV_per_atom": -0.223, "band_gap_with_spin_orbit_eV": 0.0, "states_at_fermi_level_with_spin_orbit_per_eV_per_atom": 0.39, "dimensions_of_bonding": 3, "is_polar": false, "nearest_neighbours_Å": {"B–B": 2.08, "Ir–B": 2.14, "In–In": 2.95}, "neighbours": {"Ir": "4 B at 2.14 Å, 4 Ir at 2.95 Å and 4 In at 2.95 Å", "In": "4 In at 2.95 Å and 8 Ir at 2.95 Å [cuboctahedron]", "B": "4 B at 2.08 Å and 4 Ir at 2.14 Å"}, "lowest_mixture_of_other_formulas": [{"formula": "Ir2In2B", "space_group": "Immm", "share_of_atoms": 0.5, "formation_energy_eV_per_atom": -0.287, "structure_is_by_analogy": true}, {"formula": "Ir4B5", "space_group": "P2_1/m", "share_of_atoms": 0.45, "formation_energy_eV_per_atom": -0.238, "structure_is_from": "our own calculations"}, {"formula": "B", "share_of_atoms": 0.05}], "energy_above_that_mixture_meV_per_atom": 13}, "notes_on_the_results": {"notes": ["The formation energy is relative to fcc Ir, tetragonal In and α-rhombohedral B.", "The relaxed crystal is itself among the listed phases, one from OQMD.", "No lower state came from starting with parallel spins."]}, "run_times": {"relaxation_and_ground_state": ["The learned potential PET-MAD, first guess at the structure, which DFT may not use (5 atoms): 10 s on 4 vCPUs (Intel Xeon).", "Our DFT code, r²SCAN single point, 5 runs (5 atoms): from 5 s to 9 s (both of those: 576 k-points, spin-polarised, light settings) on 4 vCPUs (AMD EPYC), summing to 34 s.", "Our DFT code, r²SCAN relaxation (5 atoms, 576 k-points, 7 steps): 12 s on 4 vCPUs (AMD EPYC).", "Our DFT code, r²SCAN relaxation (5 atoms, 1,600 k-points, 4 steps): 9 s on 16 vCPUs (AMD EPYC).", "Our DFT code, r²SCAN single point with band energies (5 atoms, 675 k-points, bands at 312 k-points): 12 s on 4 vCPUs (AMD EPYC).", "Our DFT code, r²SCAN single point with density of states (5 atoms, 288 k-points, 2,304-point k-mesh for the density of states): 8 s on 4 vCPUs (AMD EPYC).", "Our DFT code, r²SCAN+SOC single point with density of states (5 atoms, 288 k-points, 2,304-point k-mesh for the density of states): 9 s on 16 vCPUs (AMD EPYC).", "Together these used 9.9 vCPU-minutes."]}}